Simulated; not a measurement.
{"formula": "Rb2LiVBr6", "space_group": "C2/m", "property": "Bader charges", "method": {"name": "r²SCAN+U+rVV10 (U = 1 eV on V), with Bader's analysis of the density", "program": "our DFT code", "known_error": "In our tests on over 100 crystals, our DFT code's and VASP's mean charges of an element differed by 0.01 e in the median, and by about 0.3 e at most, in perchlorates, where our DFT code's match a calculation with all the electrons."}, "notes": ["A Bader charge is not an oxidation state: in a salt it's usually smaller, and in an alloy it also counts how the atoms share the space.", "Our own script averages the atoms' charges, and gives any maximum of the density on a bond between two like atoms of a non-metal or metalloid to those atoms.", "The remaining notes are on the crystal's structure and ground state.", "In our tests on five chlorides and bromides, the gap in r²SCAN with a U was up to 1.5 eV too narrow.", "r²SCAN+U+rVV10 can choose the wrong magnetic order, or give one to a crystal that really has none.", "With a U, an order of the d orbitals can distort a crystal far more than it really does."], "values": {"mean_charges_e": {"Rb": 0.87, "Li": 0.9, "V": 1.63, "Br": -0.71}, "mean_basin_volumes_Å3": {"Rb": 29.1, "Li": 3.6, "V": 10.2, "Br": 36.8}}, "structure": {"cell": {"a": 12.657, "b": 7.33, "c": 6.323, "beta": 94.07}, "sites": [["Rb", "4i", 0.3307, 0, 0.2603], ["Li", "2a", 0, 0, 0], ["V", "2c", 0, 0, 0.5], ["Br", "4i", 0.1646, 0, 0.7613], ["Br", "8j", 0.0812, 0.2452, 0.2766]], "relaxed_in": "r²SCAN+U+rVV10 (U = 1 eV on V)", "starting_structure": "a calculated one, made by putting other elements into a structure from the Materials Project or the Crystallography Open Database and relaxing it with the learned potential PET-OMat"}, "ground_state": {"method": "r²SCAN+U+rVV10", "program": "our DFT code", "energy_above_hull_meV_per_atom": 0, "magnetic_order": "antiferromagnetic"}, "notes_on_the_results": {"notes": ["The remaining notes are on the crystal's structure and ground state.", "The crystal's relaxation began in space group P-3m1 with 10 atoms in the primitive cell, and didn't keep that symmetry."]}, "run_times": {"this_property": ["Our DFT code, r²SCAN+U+rVV10 single point with Bader charges (20 atoms, 72 k-points, spin-polarised): 91 s on 16 vCPUs (Intel Xeon)."]}}